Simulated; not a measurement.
{"formula": "BaTm2CuO5", "space_group": "Pnma", "property": "relaxed structure and ground state", "method": {"name": "r²SCANh", "program": "our DFT code", "in_general": "The crystal is relaxed with density functional theory in our DFT code, a plane-wave PAW code, using r²SCANh, a hybrid of r²SCAN with a tenth of exact exchange, with spin. DFT starts from a learned potential's guess (PET-MAD or PET-OMat) where that lies near the starting structure, and from the starting structure too where the guess goes far. A few collinear magnetic orders are tried wherever a moment survives, and the relaxation keeps the starting symmetry unless such an order lowers it. All this is at 0 K, for perfectly ordered crystals, without zero-point energy, spin–orbit coupling, a Hubbard U or long-range dispersion forces. Here r²SCAN relaxes each crystal first and searches its magnetic orders. r²SCANh then relaxes it again on a coarser k-mesh, and its energy is corrected to the usual mesh by the change that r²SCAN shows between the two. That leaves an error of about 2 meV per atom in an insulator, and up to 20 in a metal. Where both functionals give a crystal no moments and a gap of over 0.15 eV, and r²SCAN shows that the coarser mesh displaces its structure, that is corrected in the same way.", "caveats": ["Tm's empty 4f level may really lie below the conduction band, and narrow the gap.", "Holding 4f in the core can leave false steps in formation energy against La and Lu, which keep it in the valence. We haven't measured them in r²SCANh. A frozen 4f shell overstates the lanthanides' contraction. In our r²SCAN tests against measured cells, insulators' volumes were typically 2% too large with Pr or Nd and 1 to 2% too small with Dy to Tm, against 0.5% too large with Y, La or Lu.", "Our PAW files hold the 4f electrons of Tm in the core, as those of a trivalent ion, so its 4f moments and levels are left out unless a method treats that shell by name."]}, "notes": ["Tm is calculated as trivalent, with its 4f electrons held in the core, so their moment and levels are left out. Its PAW file is pslibrary's, regenerated by Quantum ESPRESSO 7.5's atomic code with an added f projector that was set by agreement with VASP."], "values": {"volume_Å3_per_atom": 13.06, "density_g_per_cm3": 8.74, "formation_energy_eV_per_atom": -3.089, "band_gap_eV": 3.01, "least_direct_gap_eV": 3.01, "magnetic_order_without_4f_moments": "antiferromagnetic", "net_spin_moment_without_4f_moments_μB_per_formula_unit": 0.0, "largest_atomic_spin_moment_without_4f_moments_μB": 0.68}, "structure": {"cell": {"a": 11.979, "b": 5.582, "c": 7.029}, "sites": [["Ba", "4c", 0.0956, 0.25, 0.0702], ["Tm", "4c", 0.2121, 0.25, 0.6166], ["Tm", "4c", 0.426, 0.25, 0.8978], ["Cu", "4c", 0.3393, 0.25, 0.285], ["O", "4c", 0.3984, 0.25, 0.5853], ["O", "8d", 0.0678, 0.5049, 0.6626], ["O", "8d", 0.2277, 0.003, 0.3588]], "relaxed_in": "r²SCANh", "starting_structure": "a calculated one from the Materials Project", "before_relaxation": {"space_group": "Pnma", "cell": {"a": 12.129, "b": 5.649, "c": 7.139}, "sites": [["Ba", "4c", 0.0961, 0.25, 0.0691], ["Tm", "4c", 0.213, 0.25, 0.6134], ["Tm", "4c", 0.4261, 0.25, 0.8972], ["Cu", "4c", 0.3392, 0.25, 0.2818], ["O", "4c", 0.3989, 0.25, 0.5869], ["O", "8d", 0.0682, 0.5034, 0.6592], ["O", "8d", 0.2277, 0.0021, 0.3574]]}}, "notes_on_the_results": {"notes": ["Relaxed BaTm₂CuO₅: space group Pnma, 36 atoms in the primitive cell, 13.06 Å³ per atom, 8.74 g/cm³", "Neighbours: Ba has 11 O at 2.60 to 3.22 Å. Tm1 has 7 O at 2.24 to 2.33 Å. Tm2 has 7 O at 2.22 to 2.34 Å and 1 Cu at 2.91 Å. Cu has 5 O (2 at 1.96, 2 at 1.99 and 1 at 2.23 Å) and 2 Tm at 2.79 and 2.91 Å [CuO₅ square pyramid]. O1 has 2 Tm at 2.22 and 2.24 Å, 1 Cu at 2.23 Å and 3 Ba (1 at 2.60 and 2 at 2.79 Å). O2 and O3 have 1 Cu at 1.96 to 1.99 Å, 3 Tm at 2.26 to 2.34 Å and 2 Ba at 2.92 to 3.22 Å. The shortest Ba–Cu distance is 3.23 Å, Tm–Tm 3.24 Å, Ba–Tm 3.48 Å and Ba–Ba 3.74 Å.", "Formation energy: −3.089 eV per atom, from bcc Ba (space group Im-3m), hcp Tm (space group P6_3/mmc, with weak ferromagnetic 5d moments in r²SCANh), fcc Cu (space group Fm-3m) and O₂ molecules.", "Holding 4f in the core can leave false steps in formation energy against La and Lu, which keep it in the valence. We haven't measured them in r²SCANh. A frozen 4f shell overstates the lanthanides' contraction. In our r²SCAN tests against measured cells, insulators' volumes were typically 2% too large with Pr or Nd and 1 to 2% too small with Dy to Tm, against 0.5% too large with Y, La or Lu. Tm's empty 4f level may really lie below the conduction band, and narrow the gap.", "Magnetism: antiferromagnetic, with no net moment. Spins are opposed in half of the Cu–Cu pairs at 4.97 Å and in all at 5.58 Å. The spins form alternating (011) layers, 4.4 Å apart. The moments within atomic spheres, whose radii are about 0.4 of each atom's shortest bond and so grow with it, are Cu ±0.68, O2 ±0.08, O3 ±0.08 μB. Tm's 4f moment is left out, since its 4f electrons are held in the core. r²SCAN searched the magnetic orders from 14 collinear starts, and its best with opposed spins was then relaxed in r²SCANh, as were parallel spins. In r²SCANh it lies 10.5 meV per Cu below them. The hybrid's coarser k-mesh shifts r²SCAN's own difference between the two by 8 meV per Cu, and may shift the hybrid's by much of that. So that difference isn't given as the energy between orders. In r²SCAN itself, the best order with opposed spins lies 11.0 meV per Cu below parallel spins.", "r²SCAN had relaxed the crystal to 13.14 Å³ per atom.", "Band gap (r²SCANh): 3.01 eV, direct. That is in the zone of the magnetic cell, which is twice as large as the crystal's primitive cell and folds its bands. On this structure r²SCAN's gap is 1.60 eV, and direct."]}, "run_times": {"this_calculation": ["The learned potential PET-OMat, first guess at the structure, which DFT may not use (36 atoms): 10 s on 4 vCPUs (AMD EPYC).", "Our DFT code, r²SCAN single point, 24 runs (spin-polarised): from 9 s (36 atoms, 24 k-points, light settings) to 2.1 min (72 atoms, 48 k-points) on 16 vCPUs, summing to 14 min.", "Our DFT code, r²SCAN single point, 2 runs (36 atoms): 14 s (24 k-points, light settings) and 18 s (6 k-points, spin-polarised) on 4 vCPUs (AMD EPYC).", "Our DFT code, r²SCAN relaxation (36 atoms, 48 k-points, spin-polarised, 5 steps): 39 s on 16 vCPUs (Intel Xeon).", "Our DFT code, r²SCANh single point, 2 runs (72 atoms, 3 k-points, spin-polarised): 7.7 to 10 min each on 32 vCPUs.", "Our DFT code, r²SCANh single point, 2 runs (36 atoms, 6 k-points, spin-polarised): 2.1 to 4.5 min each on 16 vCPUs.", "Our DFT code, PBEsol+U single point, 2 runs (72 atoms, 4 k-points, spin-polarised): 25 to 29 s each on 16 vCPUs (AMD EPYC).", "Our DFT code, PBEsol+U single point, 2 runs (36 atoms, 8 k-points, spin-polarised): 27 to 32 s each on 4 vCPUs (AMD EPYC).", "Our DFT code, PBEsol+U search for the lowest filling of the orbitals, 2 runs (spin-polarised, light settings): 23 s (36 atoms, 8 k-points) and 52 s (72 atoms, 4 k-points) on 4 vCPUs (AMD EPYC).", "Our DFT code, r²SCANh relaxation (72 atoms, 3 k-points, spin-polarised, 5 steps): 21 min on 32 vCPUs (AMD EPYC).", "Our DFT code, r²SCANh relaxation (36 atoms, 6 k-points, spin-polarised, 6 steps): 9.5 min on 16 vCPUs (AMD EPYC).", "Our DFT code, r²SCAN single point with band energies, 3 runs (72 atoms, 48 k-points, spin-polarised): from 2.4 min (bands at 22 k-points) to 2.9 min (bands at 54 k-points) on 16 vCPUs, summing to 7.6 min.", "Our DFT code, r²SCANh single point with band energies (72 atoms, 4 k-points, bands at 3 k-points, spin-polarised): 20 min on 32 vCPUs (Intel Xeon).", "Together these used 42 vCPU-hours."]}}